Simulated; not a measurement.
{"formula": "SrCuO2", "space_group": "P4/mmm", "property": "electric field gradients and quadrupole couplings", "method": {"name": "r²SCAN", "program": "dft", "known_error": "In our tests on 74 crystals, none a known magnet or with a U, 83 quadrupole couplings lay typically 10% from the measured ones, but small ones can be far off, and in four salts with nearly degenerate d orbitals Fe's Mössbauer splittings were mostly 1.6 to 3 times too large."}, "notes": ["The gradients are for atoms at rest. Vzz is the tensor's principal value of largest size. A coupling is the size of eQVzz/h, for the isotope's tabulated quadrupole moment Q (Stone, IAEA, INDC(NDS)-0833, 2021).", "The gradients are those of the magnetic state, whose order, uneven filling of the orbitals or slight distortion can give a site a gradient or an asymmetry that the structure's symmetry forbids. Where it makes a site's atoms differ, the largest is given. An NQR line leaves out the hyperfine field of that order, which would split it.", "The remaining notes are on the crystal's structure and ground state.", "Without a U, r²SCAN can turn an insulating oxide or halide with moments into a metal.", "r²SCAN can give a metal moments that are too large, or that the real one lacks, and can choose the wrong order."], "caution": "Some of these results are doubtful; see the notes after them.", "values": {"sites": {"Sr": {"Vzz_1e21_V_per_m2": -6.26, "asymmetry": 0.0, "isotope": "87Sr", "quadrupole_coupling_size_MHz": 46.2, "highest_NQR_line_MHz": 7.7}, "Cu": {"Vzz_1e21_V_per_m2": -0.81, "asymmetry": 0.0, "Vzz_axis": "along c", "isotope": "63Cu", "quadrupole_coupling_size_MHz": 4.29, "highest_NQR_line_MHz": 2.14}, "O": {"Vzz_1e21_V_per_m2": 13.0, "asymmetry": 0.5, "isotope": "17O", "quadrupole_coupling_size_MHz": 8.04, "highest_NQR_line_MHz": 2.31}}}, "structure": {"cell": {"a": 3.907, "c": 3.448}, "sites": [["Sr", "1a", 0, 0, 0], ["Cu", "1d", 0.5, 0.5, 0.5], ["O", "2e", 0, 0.5, 0.5]], "relaxed_in": "r²SCAN", "starting_structure": "a calculated one from the Open Quantum Materials Database"}, "ground_state": {"method": "r²SCAN", "program": "dft", "energy_above_hull_meV_per_atom": 9, "magnetic_order": "antiferromagnetic"}, "notes_on_the_results": {"notes": ["By Löwdin's projections, Cu's d orbitals hold 9.35 electrons, and dxy + dx²−y² − (dxz + dyz)/2 − dz² is −0.44, with z along the axis of Vzz. These counts move charge from anions to cations, so they compare only between sites with like neighbours, and to about 0.03 electron. A positive imbalance makes Vzz more positive, but uneven p orbitals, which aren't counted, often outweigh it.", "At Sr and O, a coarser mesh of k-points may change the gradient by up to a quarter, or by 0.04 × 10²¹ V/m² where it is small.", "The remaining notes are on the crystal's structure and ground state.", "The crystal lies 9 meV per atom above another structure of this formula, one from the Materials Project in space group Cmcm."]}, "run_times": {"this_property": ["r²SCAN single point with electric field gradients, 2 runs (16 atoms, spin-polarised): 35 s (864 k-points) and 35 s (512 k-points) on 16 vCPUs.", "r²SCAN single point (16 atoms, 1,152 k-points, spin-polarised): 42 s on 16 vCPUs (AMD EPYC).", "Together these used 30 vCPU-minutes."]}}